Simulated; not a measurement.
{"formula": "NdN", "space_group": "Fm-3m", "property": "surface energy and band edges", "of": {"face": "(1 0 0)", "termination": "NdN, with NdN at 2.58 Å beneath it as cut"}, "method": {"name": "r²SCAN on a slab, with HSE06 for the band edges that are marked so", "program": "our DFT code", "known_error": "In our tests on ten faces, ionisation energies were on average 0.4 eV off in HSE06 and 0.8 in r²SCAN, and up to 1.1 and 1.7 too low (MgO), and seven faces' affinities 0.3 and 0.4 eV off on average, and up to 0.9 and 1.2; the surface energy is untested."}, "notes": ["The cut breaks 15.0 Nd–N (2.58 Å) bonds per nm², for the two new faces together.", "The band edges leave out the 4f levels of Nd, which may really lie in the gap and set the ionisation energy or the affinity.", "The slab is bare and stoichiometric. A learned potential (PET-OMat) chose its cut and starting positions, from which r²SCAN relaxed it, with its middle held. A reconstruction may have been missed.", "The remaining notes are on the crystal's structure and ground state.", "Nd is calculated as trivalent, with its 4f electrons held in the core, so their moment and levels are left out. Its PAW file is pslibrary's, regenerated with an added f projector that was set by agreement with VASP."], "caution": "The crystal's structure or ground state is in some doubt; see the notes after the results.", "values": {"surface_energy_J_per_m2": 0.87, "ionisation_energy_eV": 3.16, "electron_affinity_eV": 3.04, "ionisation_energy_hse06_eV": 3.47, "electron_affinity_hse06_eV": 2.89, "gap_at_face_eV": 0.12, "tensile_surface_stress_averaged_over_directions_N_per_m": 2.0, "outer_atoms_move_out_from_slab_middle_A": {"Nd": -0.07, "N": -0.17}}, "structure": {"cell": {"a": 5.156}, "sites": [["Nd", "4a", 0, 0, 0], ["N", "4b", 0.5, 0.5, 0.5]], "relaxed_in": "r²SCAN", "starting_structure": "a measured one from the Crystallography Open Database", "slab": {"atoms": 16, "thickness_A": 20.6, "surface_cell": {"a": 3.65, "b": 3.65, "gamma": 90.0}}}, "ground_state": {"method": "r²SCAN", "program": "our DFT code", "energy_above_hull_meV_per_atom": 0, "magnetic_order_without_4f_moments": "none"}, "notes_on_the_results": {"notes": ["The remaining notes are on the crystal's structure and ground state.", "In r²SCAN, a gap as narrow as this crystal's is often half the real one, or less."]}, "run_times": {"this_property": ["The learned potential PET-OMat, first guess at the structure, which DFT may not use (2 atoms): 10 s on 4 vCPUs (AMD EPYC).", "The learned potential PET-OMat, screening and relaxations of candidate slabs, 3 runs (at most 128 atoms): from 27 s (1 face) to 32 s (7 faces) on 16 vCPUs, summing to 88 s.", "Our DFT code, r²SCAN relaxation in a fixed cell (12 atoms, 49 k-points, cell with vacuum, 4 steps): 14 s on 4 vCPUs (AMD EPYC).", "Our DFT code, r²SCAN relaxation in a fixed cell, 8 runs (cell with vacuum): from 12 s (16 atoms, 49 k-points, 4 steps) to 81 s (76 atoms, 28 k-points, 2 steps) on 16 vCPUs, summing to 5.7 min.", "Our DFT code, r²SCAN single point, 8 runs: from 6 s (2 atoms, 1,080 k-points) to 28 s (28 atoms, 16 k-points, cell with vacuum) on 4 vCPUs (AMD EPYC), summing to 1.7 min.", "Our DFT code, r²SCAN single point, 9 runs: from 17 s (56 atoms, 8 k-points, cell with vacuum) to 2.0 min (76 atoms, 55 k-points, cell with vacuum) on 16 vCPUs (AMD EPYC), summing to 5.6 min.", "Our DFT code, r²SCAN single point with band energies, 4 runs (cell with vacuum): from 10 s (16 atoms, 64 k-points, bands at 23 k-points) to 2.8 min (76 atoms, 55 k-points, bands at 18 k-points) on 16 vCPUs (AMD EPYC), summing to 4.5 min.", "Our DFT code, r²SCAN single point with band energies, 2 runs (2 atoms, bands at 1 k-point): 4 s (432 k-points) and 5 s (8×8×8 k-mesh) on 4 vCPUs (AMD EPYC).", "Our DFT code, HSE06 single point with band energies, 2 runs (2 atoms, 432 k-points): 11 s (bands at 1 k-point) and 25 s (bands at 4 k-points) on 16 vCPUs (AMD EPYC).", "Our DFT code, HSE06 single point, 3 runs (cell with vacuum): from 29 s (12 atoms, 25 k-points) to 20 min (40 atoms, 9 k-points) on 16 vCPUs (AMD EPYC), summing to 29 min.", "Our DFT code, HSE06 single point, unfinished (56 atoms, 8 k-points, cell with vacuum): 5.0 h on 16 vCPUs (AMD EPYC).", "Together these used 93 vCPU-hours.", "These runs were for 4 cuts of its faces together."]}}